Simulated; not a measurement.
{"formula": "SrAuIn5", "space_group": "P4/mmm", "property": "plasma frequency and Fermi velocity", "method": {"name": "r²SCAN", "program": "The DFT code and BoltzTraP2 26.3.1", "known_error": "In our tests on 28 metals, its plasma frequencies missed the measured ones by 13% in the median and were mostly too high, most of all in the magnets Fe and FeSn, at 1.7 and 2.6 times the measured."}, "notes": ["BoltzTraP2 interpolated the bands from 288 irreducible k-points. The sums over the Fermi surface are at 300 K, without spin–orbit coupling. The plasma frequency is Drude's, unscreened. All electrons are taken to have one mean free path λ, which isn't calculated. Correlations that make electrons heavier are left out."], "values": {"plasma_frequency_eV": 5.6, "rms_fermi_velocity_1e5_m_per_s": 8.57, "resistivity_times_mean_free_path_1e-16_ohm_m2": 14.6, "lowest_plasma_frequency_eV": 5.07, "highest_plasma_frequency_eV": 5.85, "resistivity_times_mean_free_path_along_best_axis_1e-16_ohm_m2": 13.8, "resistivity_times_mean_free_path_along_worst_axis_1e-16_ohm_m2": 16.7}, "structure": {"cell": {"a": 4.864, "c": 7.705}, "sites": [["Sr", "1a", 0, 0, 0], ["Au", "1b", 0, 0, 0.5], ["In", "1c", 0.5, 0.5, 0], ["In", "4i", 0, 0.5, 0.2981]], "relaxed_in": "r²SCAN", "starting_structure": "a calculated one from the Alexandria database"}, "ground_state": {"method": "r²SCAN", "program": "dft", "energy_above_hull_meV_per_atom": 74, "magnetic_order": "none"}, "notes_on_the_results": {"notes": ["The plasma frequency is 5.85 eV in the ab plane and 5.07 along c, with a root mean square of 5.60. On their own k-mesh, these sums have 0.43 states per eV and atom at the Fermi level.", "The resistivity times λ is 13.8 × 10⁻¹⁶ Ω m² in the ab plane and 16.7 along c, with a harmonic mean of 14.6."]}, "run_times": {"this_property": ["r²SCAN single point with band energies, 2 runs (7 atoms, 256 k-points): 11 s (bands at 50 k-points) and 13 s (bands at 126 k-points) on 4 vCPUs (AMD EPYC).", "r²SCAN single point with band energies, 3 runs (7 atoms, 256 k-points): from 8 s (bands at 320 k-points) to 15 s (bands at 288 k-points) on 16 vCPUs, summing to 33 s.", "BoltzTraP2, band interpolation and Boltzmann transport, 3 runs (7 atoms, 4 bands): from 12 s (50 irreducible k-points) to 14 s (288 irreducible k-points) on 4 vCPUs (AMD EPYC), summing to 38 s.", "Together these used 13 vCPU-minutes."]}}